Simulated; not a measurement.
{"formula": "Ti4Mn2Si5", "space_group": "Ibam", "property": "orbital make-up of the electronic states", "method": {"name": "r²SCAN, with Löwdin's projections of the states", "program": "our DFT code", "known_error": "In our tests on 61 crystals, our DFT code and VASP agreed within 0.05 eV on a centre and 1 point on a share nine times in ten, but another choice of orbitals often changes a share by 10 to 60% of itself, and typically moves a centre by 0.1 eV, or by 0.3 for an early metal's d and 0.7 for a metal's p."}, "notes": ["Our DFT code projects the states on free atoms' orbitals, made orthogonal by Löwdin's method, and our own script averages over energy, so counts and shares are approximate.", "A shell's centre is the mean energy of the middle 80% of its filled states, over all its element's atoms, and its marks are the means around their 10% and 90% points. Its count includes its share of the bonds, so a formally empty shell has one too.", "Energies are from the Fermi level, and states are counted down to −12 eV, or −17 for Ti 3d and Si 3p. A shell may have gaps between its marks, so its centre is a mean and needn't be a level. Weight in a distant band can pull a mark far out, and the centre too.", "Densities of states are of both spins, and are converged to about 5%, except beside narrow peaks and in dips. Those at the Fermi level are averaged over about 0.1 eV, so beside a steep edge they take in its tail.", "The rest of the states lies in shells that aren't named, such as most elements' outer s, or in no orbital, as between the atoms. Most metals' empty p shells aren't projected on, so their neighbours' counts and shares take in part of that weight.", "The remaining notes are on the crystal's structure and ground state.", "r²SCAN can give a metal moments that are too large, or that the real one lacks, and can choose the wrong order."], "values": {"filled_shells": {"Ti 3d": {"electrons_per_atom": 3.1, "centre_eV": -1.91, "lower_mark_eV": -5.5, "upper_mark_eV": -0.3}, "Mn 3d": {"electrons_per_atom": 5.9, "centre_eV": -2.36, "lower_mark_eV": -4.6, "upper_mark_eV": -0.8}, "Si 3p": {"electrons_per_atom": 3.0, "centre_eV": -3.7, "lower_mark_eV": -7.5, "upper_mark_eV": -1.5}}, "states_at_the_fermi_level_per_eV_per_atom": 0.36, "mean_states_per_eV_per_atom_in_ranges_from_the_fermi_level": {"−1.5 to 0 eV": 0.68, "−0.3 to 0 eV": 0.54, "0 to 0.3 eV": 0.41, "0 to 1.5 eV": 0.64}, "shares_at_the_fermi_level_percent": {"Ti 3d": 61, "Mn 3d": 22, "Si 3p": 9, "the rest": 7}, "states_at_the_fermi_level_per_eV_per_atom_of_its_element": {"Ti 3d": 0.61, "Mn 3d": 0.45, "Si 3p": 0.076}}, "structure": {"cell": {"a": 7.705, "b": 15.984, "c": 4.924}, "sites": [["Ti", "8j", 0.1089, 0.1408, 0], ["Ti", "8j", 0.245, 0.4358, 0], ["Mn", "8g", 0, 0.3084, 0.25], ["Si", "4a", 0, 0, 0.25], ["Si", "8j", 0.0838, 0.5682, 0], ["Si", "8j", 0.204, 0.7827, 0]], "relaxed_in": "r²SCAN", "starting_structure": "a calculated one from the Alexandria database"}, "ground_state": {"method": "r²SCAN", "program": "our DFT code", "energy_above_hull_meV_per_atom": 14, "magnetic_order": "antiferromagnetic"}, "notes_on_the_results": {"notes": ["Within 1.5 eV of the Fermi level the density of states, per eV and atom and averaged over about 0.1 eV, is highest (0.99) at −1.20 eV. Within 1.5 eV of the Fermi level it is lowest (0.36) at the Fermi level."]}, "run_times": {"this_property": ["Our DFT code, r²SCAN single point with density of states (44 atoms, 105 k-points, 585-point k-mesh for the density of states, spin-polarised): 10 min on 16 vCPUs (AMD EPYC)."]}}